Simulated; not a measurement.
{"formula": "NaPuO3", "space_group": "Pnma", "property": "Bader charges", "method": {"name": "r²SCAN+U (U = 1 eV on Pu), with Bader's analysis of the density", "program": "our DFT code", "known_error": "In our tests on over 100 crystals, our DFT code's and VASP's mean charges of an element differed by 0.01 e in the median, and by about 0.3 e at most, in perchlorates, where our DFT code's match a calculation with all the electrons."}, "notes": ["A Bader charge is not an oxidation state: in a salt it's usually smaller, and in an alloy it also counts how the atoms share the space.", "Our own script averages the atoms' charges, and gives any maximum of the density on a bond between two like atoms of a non-metal or metalloid to those atoms.", "The values leave out spin–orbit coupling.", "The remaining notes are on the crystal's structure and ground state.", "r²SCAN+U can choose the wrong magnetic order, or give one to a crystal that really has none."], "caution": "The crystal's structure or ground state is in some doubt; see the notes after the results.", "structure": {"cell": {"a": 5.85, "b": 8.197, "c": 5.723}, "sites": [["Na", "4c", 0.0383, 0.25, 0.4905], ["Pu", "4a", 0, 0, 0], ["O", "4c", 0.4579, 0.25, 0.601], ["O", "8d", 0.2066, 0.5554, 0.6931]], "relaxed_in": "r²SCAN+U (U = 1 eV on Pu)", "starting_structure": "a calculated one from the Open Quantum Materials Database"}, "values": {"mean_charges_e": {"Na": 0.89, "Pu": 2.62, "O": -1.17}, "mean_basin_volumes_Å3": {"Na": 8.4, "Pu": 14.8, "O": 15.1}}, "ground_state": {"method": "r²SCAN+U", "program": "our DFT code", "energy_above_hull_meV_per_atom": 70, "magnetic_order": "ferromagnetic"}, "notes_on_the_results": {"notes": ["The remaining notes are on the crystal's structure and ground state.", "The ground state's moments on plutonium are the spins alone, without the orbital moments that spin–orbit coupling brings. The real moments on plutonium, and their order, may be quite different, or they may vanish.", "The gap depends on the magnetic order: on the k-points of the final runs in r²SCAN+U, an order with opposed spins at +7.1 meV per Pu has a gap about 0.5 eV wider than the given order's."]}, "run_times": {"this_property": ["Our DFT code, r²SCAN+U single point with Bader charges (20 atoms, 192 k-points, spin-polarised): 1.7 min on 16 vCPUs (Intel Xeon)."]}}